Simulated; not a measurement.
{"subject": "Diffusion of one Rh adatom on Zn(0001)", "series": ["Adatoms on Zn(0001), in which the adatom changes", "Rh adatoms on metals' close-packed faces, in which the substrate's metal changes"], "substrate": "The cell has Zn₆₄ and one adatom, in 10.38 × 10.38 Å at 60°, and is 22.8 Å high. It was cut from the hcp crystal (a = 2.594 Å in r²SCAN+rVV10, and r²SCAN+rVV10's c/a of 1.881), with close-packed rows along x, and its lowest 32 atoms are held. The clean slab was relaxed in each semilocal method, also from one random shake, which found nothing lower by over 0.02 eV. No other reconstruction was tried, whatever the real face does.", "method": {"r²SCAN+rVV10": "Plane-wave PAW in the DFT code, with a cutoff of 450 eV (the middle of a smooth one), 3 × 3 k-points centred on Γ, Gaussian smearing of 0.15 eV extrapolated to zero, and a dipole correction. Sites and saddles were run without spin, unless a test of each found a lower magnetic state. Each site and saddle is converged to 0.03 eV/Å on DFT's own forces, and each saddle's DFT curvature along its path is negative or nearly zero, unless a doubt says otherwise. Forces had an SCF tolerance of 1e-6 eV an atom, which is looser than the default. Each energy had the default, and the program's search for lower electronic states.", "PBEsol": "Converged in the same way at its own lattice constant (+0.1%), with a cutoff of 420 eV. Its points began at r²SCAN+rVV10's, and it had no search of its own for other sites or paths.", "RPBE": "Converged in the same way at its own lattice constant (+3.2%), with a cutoff of 420 eV. Its points began at r²SCAN+rVV10's, and it had no search of its own for other sites or paths.", "search": "The learned potential PET-MAD-S v1.6.0 and then PET-OMAD-S v1.0.0, corrected to this case's 13 r²SCAN+rVV10 points, proposed the structures. From 6 unlike places it found 2 sites and traced 2 paths between sites. Exchange with the surface's atoms isn't covered. Every energy here is DFT's, but which sites a saddle joins, and the stability of each point in other directions, rest on that corrected potential.", "left_out": "The energies have no zero-point or thermal part, and no spin–orbit coupling. The cell is neutral, and the surface has no defects but those named."}, "known_errors": ["Against 87 measured barriers on flat faces, mostly of metals, r²SCAN+rVV10's median error is 26% (0.08 eV), more often too high than too low, which misses our mark of 20%. Between cases that share an adatom or a substrate and differ by over 0.1 eV, it has the right order in 169 of 186 pairs, with a mean error of 47% of the mean difference. The measurements have errors too, and those of different laboratories sometimes differ severalfold. On the 67 that all three have, the median errors are 25% in r²SCAN+rVV10, 26% in PBEsol and 19% in RPBE.", "Against 26 measured adsorption energies of metal atoms, nearly all on metals, r²SCAN+rVV10's median error is 26% (0.53 eV; always guessing the measured median gives 15%), and it binds too strongly in 21. That misses our mark of 10%.", "A harder search from other starts, begun on another potential, was made for 24 random cases of this sort. It changed none of 31 barriers by over 0.03 eV, and 2 more had a value in only one of the searches. Rearranged structures are only met by chance, and it met one over 0.1 eV below the usual search's lowest in 1 of those cases. In one its lowest site was 1.6 eV (20%) higher.", "In 15 random cases on flat metals, two more layers with a finer k-mesh and more vacuum changed barriers by a mean of 0.01 eV (2% of their mean size) and at most 0.03 eV, and adsorption energies by a mean of 0.04 eV (1% or less of their mean size) and at most 0.14 eV. In 1 case the larger cell gave no barrier. In one more the two cells' lowest sites were unlike structures, 2.8 eV apart.", "In 11 random cases on flat metals, a wider cell changed barriers by a mean of 0.01 eV (3% of their mean size) and at most 0.07 eV, and adsorption energies by a mean of 0.04 eV (1% of their mean size) and at most 0.11 eV. In one more the two cells' lowest sites were unlike structures, 1.1 eV apart."], "meanings": "An adsorption energy is from the clean slab and the free atom, and is negative where the atom binds. A barrier for hopping is the highest saddle on the lowest route that was found from the adatom's lowest site to a copy of it, less that site's energy. A structure counts as rearranged, and not as a site, if an atom of the slab has left its place, or if the adatom lies over 2 Å below where it would touch the slab from above (by covalent radii).", "doubts": ["Some of these results are doubtful; see the notes after them."], "energies_eV": {"barrier for hopping, in the easiest direction": {"r²SCAN+rVV10": 0.399, "PBEsol": 0.377, "RPBE": 0.476}, "adsorption energy": {"r²SCAN+rVV10": -4.167, "PBEsol": -5.025, "RPBE": -3.951}}, "agreement_between_methods": ["The barrier for hopping spans 0.099 eV among these 3 methods, or 24% of their mean size.", "The adsorption energy spans 1.074 eV among these 3 methods, or 25% of their mean size.", "They agree on the sign of each energy that more than one of them gives."], "rates_per_second": {"about": "At 25, 100, 250 and 400 °C, for crossing one copy of that saddle from the site that its barrier counts from, by transition-state theory with no tunnelling or recrossing. The prefactors haven't been checked against measurements, and an error of 0.1 eV in a barrier changes a rate 49-fold at 25 °C and 5.6-fold at 400 °C.", "hopping, in the easiest direction": {"prefactor": "6.2e12, 7.8e12, 1.1e13, 1.4e13 (assumed to be kT/h, so these rates may be tenfold off or more)", "r²SCAN+rVV10": "1.1e6, 3.2e7, 1.6e9, 1.4e10", "PBEsol": "2.6e6, 6.3e7, 2.5e9, 2.1e10", "RPBE": "5.6e4, 2.9e6, 2.8e8, 3.8e9", "fastest_over_slowest": "47, 22, 9, 5.5"}}, "routes_in_r²SCAN+rVV10": {"barrier for hopping, in the easiest direction": "Routes of this height span the whole plane. On the corrected potential one of them has 2 moves, of 1.3 and 1.3 Å, and advances by (1.3, -2.2) Å."}, "sites_and_saddles_in_r²SCAN+rVV10": {"lowest site": {"nearest_neighbours_A": "1 Zn at 2.24, 6 Zn at 2.67", "height_over_the_clean_slab's_outermost_atom_A": 1.3, "most_displaced_atom_of_the_slab": "Zn, by 0.94 Å, with its neighbours 1 Rh at 2.24, 2 Zn at 2.39, 1 Zn at 2.40 Å", "adatom's_Bader_charge_e": -0.6, "adatom's_Hirshfeld_moment_muB": 0.0, "change_in_the_work_function_eV": 0.03, "atoms_around_the_adatom_A": "Rh 0.00 0.00 0.00; Zn -0.01 -0.01 -2.24; Zn 2.54 0.00 -0.80; Zn 1.27 2.20 -0.80; Zn 1.27 -2.21 -0.80; Zn -1.27 2.20 -0.80; Zn -1.28 -2.21 -0.80; Zn -2.55 0.00 -0.80"}, "saddle of the hop": {"energy_over_the_lowest_site_eV": 0.399, "place": "a bridge", "nearest_neighbours_A": "2 Zn at 2.36, 2 Zn at 2.53", "height_over_the_clean_slab's_outermost_atom_A": 1.58, "most_displaced_atom_of_the_slab": "Zn, by 0.35 Å", "adatom's_Bader_charge_e": -0.5, "adatom's_Hirshfeld_moment_muB": 0.0, "change_in_the_work_function_eV": -0.11, "adatom's_rough_share_of_the_motion_along_the_path": 0.45, "atoms_around_the_adatom_A": "Rh 0.00 0.00 0.00; Zn -1.48 0.01 -1.83; Zn 1.49 0.02 -1.83; Zn 0.00 2.20 -1.23; Zn 0.00 -2.18 -1.29; Zn -2.62 -2.27 -1.61; Zn -2.62 2.28 -1.60; Zn 2.63 -2.27 -1.61; Zn 2.63 2.28 -1.60; Zn 0.00 0.75 -4.04"}}, "clean_surface": {"work_function_eV": {"r²SCAN+rVV10": 3.97, "PBEsol": 3.94, "RPBE": 3.68}, "top_layer's_d_band_centre_from_the_Fermi_level_eV": {"r²SCAN+rVV10": {"Zn": -7.55}}}, "free_atom": {"moment_muB": {"r²SCAN+rVV10": 3.0, "PBEsol": 3.0, "RPBE": 3.0}}, "notes_on_the_results": {"doubts": ["At the lowest site one of the slab's atoms has moved by 0.9 Å, so the adatom is partly embedded or the surface has buckled under it."]}, "run_times": ["r²SCAN+rVV10 relaxation of a bulk metal in the DFT code (2 atoms): 10 s on 8 vCPUs (AMD EPYC).", "r²SCAN+rVV10 relaxation of a clean slab (64 atoms): 138 s on 16 vCPUs (AMD EPYC).", "search for sites and paths on the learned potential PET-MAD-S v1.6.0 (65 atoms): 100 s on 8 vCPUs (Intel Xeon).", "r²SCAN+rVV10 single points that steer the search in the DFT code, 5 runs (65 atoms): 10 to 26 s each on one H100.", "search for sites and paths on the learned potential PET-OMAD-S v1.0.0, corrected to the DFT points so far, 4 runs (65 atoms): 53 to 100 s each on 8 vCPUs (AMD EPYC, Intel Xeon).", "r²SCAN+rVV10 points that settle a minimum, and its search for lower states, in the DFT code, 2 runs (65 atoms): 25 to 27 s each on one H100.", "r²SCAN+rVV10 points that settle a saddle, and its search for lower states, in the DFT code (65 atoms): 30 s on one H100.", "r²SCAN+rVV10 single point of a clean slab, with the search for lower states, in the DFT code (64 atoms): 156 s on 16 vCPUs (AMD EPYC).", "r²SCAN+rVV10 states of a free atom in the DFT code (1 atoms): 35 s on 8 vCPUs (AMD EPYC).", "PBEsol relaxation of a bulk metal in the DFT code (2 atoms): 8 s on 8 vCPUs (AMD EPYC).", "PBEsol relaxation of a clean slab, 2 runs (64 atoms): 14 to 156 s each on 16 vCPUs (AMD EPYC).", "PBEsol single point of a clean slab, with the search for lower states, in the DFT code (64 atoms): 84 s on 16 vCPUs (AMD EPYC).", "PBEsol states of a free atom in the DFT code (1 atoms): 15 s on 8 vCPUs (AMD EPYC).", "PBEsol points that settle a minimum, and its search for lower states, in the DFT code (65 atoms): 23 s on one H100.", "PBEsol points that settle a saddle, and its search for lower states, in the DFT code (65 atoms): 28 s on one H100.", "RPBE relaxation of a bulk metal in the DFT code (2 atoms): 8 s on 8 vCPUs (AMD EPYC).", "RPBE relaxation of a clean slab, 2 runs (64 atoms): 20 to 102 s each on 16 vCPUs (AMD EPYC, Intel Xeon).", "RPBE single point of a clean slab, with the search for lower states, in the DFT code (64 atoms): 134 s on 16 vCPUs (Intel Xeon).", "RPBE states of a free atom in the DFT code (1 atoms): 13 s on 8 vCPUs (AMD EPYC).", "RPBE points that settle a minimum, and its search for lower states, in the DFT code (65 atoms): 28 s on one H100.", "RPBE points that settle a saddle, and its search for lower states, in the DFT code (65 atoms): 47 s on one H100."]}